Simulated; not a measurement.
{"formula": "Ga(IO3)3", "space_group": "P6_3", "property": "point defect", "of": {"defect": "interstitial O"}, "method": {"name": "HSE06 supercell at one k-point, with the atoms held where r²SCAN left them after a search in PBEsol, and corrected for its size", "program": "VASP 6.6.1, with our DFT code for the band gap and the permittivities, and pydefect 0.10.1 for the correction"}, "notes": ["Charges from +2 to −2 were calculated, in a supercell of 78 atoms whose images lie 10.6 Å apart. There, at one mean-value k-point, away from Γ, VASP relaxed 18 defect structures with PBEsol, and then, with r²SCAN, the best at each charge that the defect held. A relaxation stops, often at its first step in the second functional, once it is predicted to gain under 4 meV more in the first or 8 meV in the second, and that gain is counted. One that runs out of steps may have up to 50 meV left. The size correction (after Kumagai and Oba) uses a static permittivity of 6.7 to 8.8 by axis.", "Each charge's spin was chosen at a k-point that splits degenerate levels, and in PBEsol unless another came close there, so a higher one may be the true one. Only its likeliest places were calculated, so a lower one may have been missed. Only the nearest neighbours are listed, so longer bonds may be left out.", "The remaining notes are on the crystal's structure and ground state.", "The gap in r²SCAN is typically 20 to 30% too narrow, by our tests."], "caution": "Some of these results are doubtful; see the notes after them.", "values": {"host_band_gap_eV": 4.91, "stable_charges": [2, 1, 0, -2], "transition_levels": [{"charges": "+2/+1", "above_valence_band_eV": 1.45, "below_conduction_band_eV": 3.46}, {"charges": "+1/0", "above_valence_band_eV": 1.81, "below_conduction_band_eV": 3.09}, {"charges": "0/-2", "above_valence_band_eV": 2.59, "below_conduction_band_eV": 2.31}]}, "structure": {"cell": {"a": 9.128, "c": 5.308}, "sites": [["Ga", "2b", "1/3", "2/3", 0], ["I", "6c", 0.0226, 0.3364, 0.642], ["O", "6c", 0.0482, 0.2207, 0.8928], ["O", "6c", 0.127, 0.5498, 0.7894], ["O", "6c", 0.1915, 0.7128, 0.2283]], "relaxed_in": "r²SCAN", "starting_structure": "a measured one from the Crystallography Open Database"}, "ground_state": {"method": "r²SCAN", "program": "our DFT code", "energy_above_hull_meV_per_atom": 0, "magnetic_order": "none"}, "notes_on_the_results": {"notes": ["VASP then ran HSE06 on six of the defect's structures and on the perfect cell, with the atoms held. Those are the states that were stable in r²SCAN or might become so, and the hybrid hasn't tested any other charge. The valence-band top is the perfect cell's highest level, moved by r²SCAN's step from its k-point to the true top, and the gap of 4.9 eV is HSE06's by our DFT code. These values leave out spin–orbit coupling, which narrows the ground state's gap by 0.06 eV.", "As the Fermi level rises through the gap, the defect's charge goes from +2 to +1, then 0, then −2. (+2/+1) lies 1.45 eV above the valence-band top and 3.46 eV below the conduction-band bottom. (+1/0) lies 1.81 eV above the valence-band top and 3.09 eV below the conduction-band bottom. (0/−2) lies 2.59 eV above the valence-band top and 2.31 eV below the conduction-band bottom. It takes more than one electron at once (negative U), and there the charge −1 lies 0.36 eV higher.", "Counting from the valence-band top, the study from r²SCAN's energies, in the same gap, has (+2/+1) at 1.34 eV; (+1/0) at 1.81 eV; (0/−2) at 2.58 eV.", "At a charge of −2, it has 2 I at 1.98 Å, and one O atom has moved 1.3 Å away from it. At a charge of 0, it has 1 O at 1.43 Å, and one O atom has moved 0.8 Å away from it. At a charge of +1, with one unpaired electron and 92% of the atoms' spin on two O, it has 1 O at 1.30 Å. At a charge of +2, with two unpaired electrons and 95% of the atoms' spin on two O, it has 1 O at 1.23 Å, and one O atom has moved 1.0 Å off its site.", "At a charge of +2, HSE06 leaves a force of 1.8 eV/Å, net of any in the perfect cell, on an atom, so that state might gain up to some tenths of an eV by relaxing.", "HSE06 often makes so wide a gap too narrow, by a few tenths of an eV or, in the widest, by over 2 eV, so levels may lie further from one edge or both than is given, and one just inside the true gap may be missed."], "on_the_method": {"known_error": "This sort of defect wasn't checked systematically, but donors' levels deeper than 0.1 eV were 0.3 eV from measured ones on average, and anion vacancies' 0.5 eV."}}, "run_times": {"this_property": ["Our DFT code, r²SCAN single point (26 atoms, 45 k-points): 16 s on 4 vCPUs (AMD EPYC).", "Our DFT code, HSE06 single point with band energies (26 atoms, 16 k-points, bands at 2 k-points): 63 s on 16 vCPUs (AMD EPYC).", "Our DFT code, r²SCAN single point with band energies (26 atoms, 96 k-points, bands at 4 k-points): 23 s on 4 vCPUs (AMD EPYC).", "Our DFT code, r²SCAN DFPT Γ-point phonons, permittivity and Born charges with their ground state (26 atoms, 45 k-points, further k-points of its own for the field's response): 76 s on 16 vCPUs (AMD EPYC).", "pydefect, finite-size charge corrections, 31 runs: 2 to 4 s each on 4 vCPUs (AMD EPYC), summing to 85 s.", "Its runs, timed or not, include those on the perfect crystal, and the semilocal search for the defect's structures."]}}